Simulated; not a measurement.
{"series": "A free film of polar orthorhombic (Pca2₁) Hf0.5Zr0.5O2 with (100) faces, 6 layers of cations thick, in a 1×2 cell, at its crystal's own lattice, bare, doped with 1 × (a dopant's neutral group) in the cell", "what_changes": "the dopant", "about": "These values are gathered from the members' own records, and the series may have further members that aren't given here. A pair of members is compared in the methods that have both. The methods disagree on it if two put it in opposite orders, each by more than any stated margin, and it's otherwise too close to tell if one is within that margin. Signs are counted likewise. A percentage is null where the mean size is within the margin. Agreement between methods doesn't show that they're right.", "quantities": [{"quantity": "the segregation energy from the middle to the top layer, in eV for each atom of the first-named dopant", "methods_and_checks": ["Single points, in VASP unless another code is named, on r²SCAN+rVV10 structures that the learned potential PET-MAD searched, at 0 K with static nuclei. One-shot HSE06 is HSE06's energy and levels on r²SCAN+rVV10's orbitals, without self-consistency. Each member is in the lowest form that was found to keep its phase and its dopants' depth, and their sites in those needn't be alike. r²SCAN+rVV10's segregation energies, against 4 estimated from annealed surfaces (Y in ZrO2 and Al2O3, Ca in MgO and Mg in Al2O3): 143% off on average (our mark is 50%), and 3 are too large in size; 4 of 4 have the right sign. This missed our marks. Their trends across dopants, and the solution energies, are unchecked. A search with twice the effort, from another seed, found a lower form, by over 0.05 eV a cell, in 3 of 35 of the dopants' depths that keep their phase. The largest gain was 1.05 eV a cell, or 70% of their mean solution energy."], "members": [{"member": "1 N for O and 1 F for O", "note": "Its record lists doubts.", "r²SCAN+rVV10": -0.832, "r²SCAN": -0.801, "PBEsol": -0.831, "LDA": -0.874, "one-shot HSE06": -0.869}, {"member": "2 N for O and 1 O vacancy", "note": "Its record lists doubts. With the dopants in the middle, the bonds of a face's layer change by 0.31 Å, though the film passes our mark, so the values that count from it include that rearrangement.", "r²SCAN+rVV10": -0.375, "r²SCAN": -0.398, "PBEsol": -0.359, "LDA": -0.339, "one-shot HSE06": -0.478}, {"member": "1 Ba for Hf and 1 O vacancy", "note": "Its record lists doubts.", "r²SCAN+rVV10": -2.837, "r²SCAN": -2.742, "PBEsol": -2.573, "LDA": -2.781, "one-shot HSE06": -2.758}, {"member": "1 Be for Hf and 1 O vacancy", "note": "Its record lists doubts. With the dopants in the second layer, a lower form only narrowly fails our mark for keeping the phase, so no value here counts from there. With the dopants in the middle, the bonds of a face's layer change by 0.33 Å, though the film passes our mark, so the values that count from it include that rearrangement.", "r²SCAN+rVV10": -2.28, "r²SCAN": -2.111, "PBEsol": -2.106, "LDA": -2.253, "one-shot HSE06": -1.997}, {"member": "1 Ca for Hf and 1 O vacancy", "note": "Its record lists doubts. With the dopants in the middle, a lower form only narrowly fails our mark for keeping the phase, so no value here counts from there. With the dopants in the second layer, the O vacancy has ended at or partly at the top face, so the values there include its own segregation. With the dopants in the middle, the bonds of a face's layer change by 0.31 Å, though the film passes our mark, so the values that count from it include that rearrangement."}, {"member": "1 Mg for Hf and 1 O vacancy", "note": "Its record lists doubts. With the dopants in the middle, the bonds of a face's layer change by 0.32 Å, though the film passes our mark, so the values that count from it include that rearrangement.", "r²SCAN+rVV10": -1.37, "r²SCAN": -1.246, "PBEsol": -1.218, "LDA": -1.436, "one-shot HSE06": -1.26}, {"member": "1 Sr for Hf and 1 O vacancy", "note": "Its record lists doubts. With the dopants in the middle, the bonds of a face's layer change by 0.42 Å, though the film passes our mark, so the values that count from it include that rearrangement.", "r²SCAN+rVV10": -2.062, "r²SCAN": -1.914, "PBEsol": -1.859, "LDA": -2.054, "one-shot HSE06": -1.847}, {"member": "1 Zn for Hf and 1 O vacancy", "note": "Its record lists doubts. With the dopants in the middle, the bonds of a face's layer change by 0.40 Å, though the film passes our mark, so the values that count from it include that rearrangement.", "r²SCAN+rVV10": -1.676, "r²SCAN": -1.539, "PBEsol": -1.557, "LDA": -1.757, "one-shot HSE06": -1.506}, {"member": "1 La for Hf and 1 F for O", "note": "Its record lists doubts.", "r²SCAN+rVV10": -2.311, "r²SCAN": -2.25, "PBEsol": -2.077, "LDA": -2.081, "one-shot HSE06": -2.215}, {"member": "1 La for Hf and 1 interstitial H", "note": "Its record lists doubts. With the dopants in the second layer, the H has ended at the top face, so the values there include its own segregation.", "r²SCAN+rVV10": -2.557, "r²SCAN": -2.455, "PBEsol": -2.286, "LDA": -2.408, "one-shot HSE06": -2.404}, {"member": "1 Y for Hf and 1 interstitial H", "note": "Its record lists doubts. With the dopants in the second layer, the H has ended at the top face, so the values there include its own segregation.", "r²SCAN+rVV10": -1.656, "r²SCAN": -1.58, "PBEsol": -1.493, "LDA": -1.548, "one-shot HSE06": -1.595}, {"member": "2 Dy for Hf and 1 O vacancy", "note": "Its record lists doubts. With the dopants in the middle, the bonds of a face's layer change by 0.36 Å, though the film passes our mark, so the values that count from it include that rearrangement.", "r²SCAN+rVV10": -0.465, "r²SCAN": -0.391, "PBEsol": -0.408, "LDA": -0.504, "one-shot HSE06": -0.35}, {"member": "2 Ga for Hf and 1 O vacancy", "note": "Its record lists doubts. With the dopants in the middle, a lower form only narrowly fails our mark for keeping the phase, so no value here counts from there. With the dopants in the middle, the bonds of a face's layer change by 0.38 Å, though the film passes our mark, so the values that count from it include that rearrangement."}, {"member": "2 Gd for Hf and 1 O vacancy", "note": "Its record lists doubts. With the dopants in the middle, the bonds of a face's layer change by 0.36 Å, though the film passes our mark, so the values that count from it include that rearrangement.", "r²SCAN+rVV10": -0.608, "r²SCAN": -0.536, "PBEsol": -0.526, "LDA": -0.61, "one-shot HSE06": -0.486}, {"member": "2 In for Hf and 1 O vacancy", "note": "Its record lists doubts. With the dopants in the middle, the bonds of a face's layer change by 0.35 Å, though the film passes our mark, so the values that count from it include that rearrangement.", "r²SCAN+rVV10": -0.634, "r²SCAN": -0.584, "PBEsol": -0.635, "LDA": -0.73, "one-shot HSE06": -0.618}, {"member": "2 La for Hf and 1 O vacancy", "note": "Its record lists doubts.", "r²SCAN+rVV10": -1.349, "r²SCAN": -1.318, "PBEsol": -1.184, "LDA": -1.228, "one-shot HSE06": -1.288}, {"member": "2 Lu for Hf and 1 O vacancy", "note": "Its record lists doubts. With the dopants in the middle, the bonds of a face's layer change by 0.35 Å, though the film passes our mark, so the values that count from it include that rearrangement.", "r²SCAN+rVV10": -0.338, "r²SCAN": -0.281, "PBEsol": -0.3, "LDA": -0.383, "one-shot HSE06": -0.274}, {"member": "2 Nd for Hf and 1 O vacancy", "note": "Its record lists doubts.", "r²SCAN+rVV10": -0.952, "r²SCAN": -0.914, "PBEsol": -0.828, "LDA": -0.863, "one-shot HSE06": -0.862}, {"member": "2 Sc for Hf and 1 O vacancy", "note": "Its record lists doubts. With the dopants in the middle, the bonds of a face's layer change by 0.34 Å, though the film passes our mark, so the values that count from it include that rearrangement.", "r²SCAN+rVV10": -0.655, "r²SCAN": -0.597, "PBEsol": -0.623, "LDA": -0.707, "one-shot HSE06": -0.58}, {"member": "2 Sm for Hf and 1 O vacancy", "note": "Its record lists doubts. With the dopants in the middle, the bonds of a face's layer change by 0.36 Å, though the film passes our mark, so the values that count from it include that rearrangement.", "r²SCAN+rVV10": -0.782, "r²SCAN": -0.715, "PBEsol": -0.667, "LDA": -0.738, "one-shot HSE06": -0.634}, {"member": "2 Y for Hf and 1 O vacancy", "note": "Its record lists doubts. With the dopants in the middle, the bonds of a face's layer change by 0.36 Å, though the film passes our mark, so the values that count from it include that rearrangement.", "r²SCAN+rVV10": -0.515, "r²SCAN": -0.434, "PBEsol": -0.434, "LDA": -0.527, "one-shot HSE06": -0.378}, {"member": "1 Ce for Hf", "note": "Its record lists doubts.", "r²SCAN+rVV10": -0.889, "r²SCAN": -0.885, "PBEsol": -0.924, "LDA": -0.981, "one-shot HSE06": -0.891}, {"member": "1 Ge for Hf", "note": "The film leaves its phase with the dopants in the middle, so no value here counts from that. The undoped film may have such a lower form too, whether or not its own record has found one, so this doesn't show that the dopants cause it."}, {"member": "1 Si for Hf", "note": "The film leaves its phase with the dopants in the middle, so no value here counts from that. The undoped film may have such a lower form too, whether or not its own record has found one, so this doesn't show that the dopants cause it."}, {"member": "1 Ti for Hf", "note": "Its record lists doubts. With the dopants in the middle, the bonds of a face's layer change by 0.36 Å, though the film passes our mark, so the values that count from it include that rearrangement.", "r²SCAN+rVV10": -0.663, "r²SCAN": -0.622, "PBEsol": -0.811, "LDA": -0.875, "one-shot HSE06": -0.7}, {"member": "1 Ta for Hf and 1 N for O", "note": "Its record lists doubts.", "r²SCAN+rVV10": -0.7, "r²SCAN": -0.694, "PBEsol": -0.649, "LDA": -0.675, "one-shot HSE06": -0.683}], "agreement": {"margin": 0.03, "all methods": {"on_each_member's_sign": {"agree": 22, "disagree": 0}, "on_each_pair's_order": {"agree": 207, "disagree": 12, "too_close_to_tell": 12}}, "r²SCAN against r²SCAN+rVV10": {"on_each_member's_sign": {"agree": 22, "disagree": 0}, "on_each_pair's_order": {"agree": 222, "disagree": 0, "too_close_to_tell": 9}, "mean_difference": 0.0681, "mean_absolute_difference_as_percent_of_the_mean_size": 5.8, "mean_absolute_difference_in_changes_between_members_as_percent_of_their_mean_size": 6.3}, "PBEsol against r²SCAN+rVV10": {"on_each_member's_sign": {"agree": 22, "disagree": 0}, "on_each_pair's_order": {"agree": 214, "disagree": 3, "too_close_to_tell": 14}, "mean_difference": 0.0981, "mean_absolute_difference_as_percent_of_the_mean_size": 9.5, "mean_absolute_difference_in_changes_between_members_as_percent_of_their_mean_size": 13.7}, "LDA against r²SCAN+rVV10": {"on_each_member's_sign": {"agree": 22, "disagree": 0}, "on_each_pair's_order": {"agree": 212, "disagree": 7, "too_close_to_tell": 12}, "mean_difference": 0.007, "mean_absolute_difference_as_percent_of_the_mean_size": 6.2, "mean_absolute_difference_in_changes_between_members_as_percent_of_their_mean_size": 12.7}, "one-shot HSE06 against r²SCAN+rVV10": {"on_each_member's_sign": {"agree": 22, "disagree": 0}, "on_each_pair's_order": {"agree": 214, "disagree": 4, "too_close_to_tell": 13}, "mean_difference": 0.0833, "mean_absolute_difference_as_percent_of_the_mean_size": 8.3, "mean_absolute_difference_in_changes_between_members_as_percent_of_their_mean_size": 11.5}}}, {"quantity": "the segregation energy from the middle to the second layer, in eV for each atom of the first-named dopant", "methods_and_checks": ["Single points, in VASP unless another code is named, on r²SCAN+rVV10 structures that the learned potential PET-MAD searched, at 0 K with static nuclei. One-shot HSE06 is HSE06's energy and levels on r²SCAN+rVV10's orbitals, without self-consistency. Each member is in the lowest form that was found to keep its phase and its dopants' depth, and their sites in those needn't be alike. r²SCAN+rVV10's segregation energies, against 4 estimated from annealed surfaces (Y in ZrO2 and Al2O3, Ca in MgO and Mg in Al2O3): 143% off on average (our mark is 50%), and 3 are too large in size; 4 of 4 have the right sign. This missed our marks. Their trends across dopants, and the solution energies, are unchecked. A search with twice the effort, from another seed, found a lower form, by over 0.05 eV a cell, in 3 of 35 of the dopants' depths that keep their phase. The largest gain was 1.05 eV a cell, or 70% of their mean solution energy."], "members": [{"member": "1 N for O and 1 F for O", "note": "Its record lists doubts.", "r²SCAN+rVV10": -0.092, "r²SCAN": -0.076, "PBEsol": -0.095, "LDA": -0.107, "one-shot HSE06": -0.082}, {"member": "2 N for O and 1 O vacancy", "note": "Its record lists doubts. With the dopants in the middle, the bonds of a face's layer change by 0.31 Å, though the film passes our mark, so the values that count from it include that rearrangement.", "r²SCAN+rVV10": -0.199, "r²SCAN": -0.186, "PBEsol": -0.203, "LDA": -0.218, "one-shot HSE06": -0.241}, {"member": "1 Ba for Hf and 1 O vacancy", "note": "Its record lists doubts.", "r²SCAN+rVV10": -0.691, "r²SCAN": -0.675, "PBEsol": -0.779, "LDA": -0.922, "one-shot HSE06": -0.846}, {"member": "1 Be for Hf and 1 O vacancy", "note": "Its record lists doubts. With the dopants in the second layer, a lower form only narrowly fails our mark for keeping the phase, so no value here counts from there. With the dopants in the middle, the bonds of a face's layer change by 0.33 Å, though the film passes our mark, so the values that count from it include that rearrangement."}, {"member": "1 Ca for Hf and 1 O vacancy", "note": "Its record lists doubts. With the dopants in the middle, a lower form only narrowly fails our mark for keeping the phase, so no value here counts from there. With the dopants in the second layer, the O vacancy has ended at or partly at the top face, so the values there include its own segregation. With the dopants in the middle, the bonds of a face's layer change by 0.31 Å, though the film passes our mark, so the values that count from it include that rearrangement."}, {"member": "1 Mg for Hf and 1 O vacancy", "note": "Its record lists doubts. With the dopants in the middle, the bonds of a face's layer change by 0.32 Å, though the film passes our mark, so the values that count from it include that rearrangement.", "r²SCAN+rVV10": -0.583, "r²SCAN": -0.564, "PBEsol": -0.61, "LDA": -0.721, "one-shot HSE06": -0.718}, {"member": "1 Sr for Hf and 1 O vacancy", "note": "Its record lists doubts. With the dopants in the middle, the bonds of a face's layer change by 0.42 Å, though the film passes our mark, so the values that count from it include that rearrangement.", "r²SCAN+rVV10": -0.68, "r²SCAN": -0.639, "PBEsol": -0.724, "LDA": -0.811, "one-shot HSE06": -0.695}, {"member": "1 Zn for Hf and 1 O vacancy", "note": "Its record lists doubts. With the dopants in the middle, the bonds of a face's layer change by 0.40 Å, though the film passes our mark, so the values that count from it include that rearrangement.", "r²SCAN+rVV10": -0.536, "r²SCAN": -0.472, "PBEsol": -0.593, "LDA": -0.736, "one-shot HSE06": -0.554}, {"member": "1 La for Hf and 1 F for O", "note": "Its record lists doubts.", "r²SCAN+rVV10": -0.459, "r²SCAN": -0.437, "PBEsol": -0.589, "LDA": -0.644, "one-shot HSE06": -0.509}, {"member": "1 La for Hf and 1 interstitial H", "note": "Its record lists doubts. With the dopants in the second layer, the H has ended at the top face, so the values there include its own segregation.", "r²SCAN+rVV10": -0.305, "r²SCAN": -0.232, "PBEsol": -0.318, "LDA": -0.403, "one-shot HSE06": -0.178}, {"member": "1 Y for Hf and 1 interstitial H", "note": "Its record lists doubts. With the dopants in the second layer, the H has ended at the top face, so the values there include its own segregation.", "r²SCAN+rVV10": -0.304, "r²SCAN": -0.25, "PBEsol": -0.357, "LDA": -0.485, "one-shot HSE06": -0.289}, {"member": "2 Dy for Hf and 1 O vacancy", "note": "Its record lists doubts. With the dopants in the middle, the bonds of a face's layer change by 0.36 Å, though the film passes our mark, so the values that count from it include that rearrangement.", "r²SCAN+rVV10": -0.444, "r²SCAN": -0.451, "PBEsol": -0.504, "LDA": -0.477, "one-shot HSE06": -0.5}, {"member": "2 Ga for Hf and 1 O vacancy", "note": "Its record lists doubts. With the dopants in the middle, a lower form only narrowly fails our mark for keeping the phase, so no value here counts from there. With the dopants in the middle, the bonds of a face's layer change by 0.38 Å, though the film passes our mark, so the values that count from it include that rearrangement."}, {"member": "2 Gd for Hf and 1 O vacancy", "note": "Its record lists doubts. With the dopants in the middle, the bonds of a face's layer change by 0.36 Å, though the film passes our mark, so the values that count from it include that rearrangement.", "r²SCAN+rVV10": -0.54, "r²SCAN": -0.547, "PBEsol": -0.592, "LDA": -0.566, "one-shot HSE06": -0.586}, {"member": "2 In for Hf and 1 O vacancy", "note": "Its record lists doubts. With the dopants in the middle, the bonds of a face's layer change by 0.35 Å, though the film passes our mark, so the values that count from it include that rearrangement.", "r²SCAN+rVV10": -0.092, "r²SCAN": -0.058, "PBEsol": -0.12, "LDA": -0.162, "one-shot HSE06": -0.09}, {"member": "2 La for Hf and 1 O vacancy", "note": "Its record lists doubts.", "r²SCAN+rVV10": -0.66, "r²SCAN": -0.678, "PBEsol": -0.705, "LDA": -0.708, "one-shot HSE06": -0.794}, {"member": "2 Lu for Hf and 1 O vacancy", "note": "Its record lists doubts. With the dopants in the middle, the bonds of a face's layer change by 0.35 Å, though the film passes our mark, so the values that count from it include that rearrangement.", "r²SCAN+rVV10": -0.202, "r²SCAN": -0.214, "PBEsol": -0.285, "LDA": -0.237, "one-shot HSE06": -0.295}, {"member": "2 Nd for Hf and 1 O vacancy", "note": "Its record lists doubts.", "r²SCAN+rVV10": -0.623, "r²SCAN": -0.634, "PBEsol": -0.67, "LDA": -0.675, "one-shot HSE06": -0.718}, {"member": "2 Sc for Hf and 1 O vacancy", "note": "Its record lists doubts. With the dopants in the middle, the bonds of a face's layer change by 0.34 Å, though the film passes our mark, so the values that count from it include that rearrangement.", "r²SCAN+rVV10": -0.175, "r²SCAN": -0.143, "PBEsol": -0.196, "LDA": -0.233, "one-shot HSE06": -0.181}, {"member": "2 Sm for Hf and 1 O vacancy", "note": "Its record lists doubts. With the dopants in the middle, the bonds of a face's layer change by 0.36 Å, though the film passes our mark, so the values that count from it include that rearrangement.", "r²SCAN+rVV10": -0.65, "r²SCAN": -0.658, "PBEsol": -0.689, "LDA": -0.664, "one-shot HSE06": -0.683}, {"member": "2 Y for Hf and 1 O vacancy", "note": "Its record lists doubts. With the dopants in the middle, the bonds of a face's layer change by 0.36 Å, though the film passes our mark, so the values that count from it include that rearrangement.", "r²SCAN+rVV10": -0.447, "r²SCAN": -0.453, "PBEsol": -0.495, "LDA": -0.465, "one-shot HSE06": -0.507}, {"member": "1 Ce for Hf", "note": "Its record lists doubts.", "r²SCAN+rVV10": -0.072, "r²SCAN": -0.065, "PBEsol": -0.071, "LDA": -0.068, "one-shot HSE06": -0.054}, {"member": "1 Ge for Hf", "note": "The film leaves its phase with the dopants in the middle, so no value here counts from that. The undoped film may have such a lower form too, whether or not its own record has found one, so this doesn't show that the dopants cause it."}, {"member": "1 Si for Hf", "note": "The film leaves its phase with the dopants in the middle, so no value here counts from that. The undoped film may have such a lower form too, whether or not its own record has found one, so this doesn't show that the dopants cause it."}, {"member": "1 Ti for Hf", "note": "Its record lists doubts. With the dopants in the middle, the bonds of a face's layer change by 0.36 Å, though the film passes our mark, so the values that count from it include that rearrangement.", "r²SCAN+rVV10": -0.024, "r²SCAN": -0.011, "PBEsol": -0.007, "LDA": 0.036, "one-shot HSE06": 0.009}, {"member": "1 Ta for Hf and 1 N for O", "note": "Its record lists doubts.", "r²SCAN+rVV10": -0.153, "r²SCAN": -0.161, "PBEsol": -0.139, "LDA": -0.129, "one-shot HSE06": -0.187}], "agreement": {"margin": 0.03, "all methods": {"on_each_member's_sign": {"agree": 20, "disagree": 0, "too_close_to_tell": 1}, "on_each_pair's_order": {"agree": 165, "disagree": 10, "too_close_to_tell": 35}}, "r²SCAN against r²SCAN+rVV10": {"on_each_member's_sign": {"agree": 20, "disagree": 0, "too_close_to_tell": 1}, "on_each_pair's_order": {"agree": 185, "disagree": 0, "too_close_to_tell": 25}, "mean_difference": 0.0156, "mean_absolute_difference_as_percent_of_the_mean_size": 6.1, "mean_absolute_difference_in_changes_between_members_as_percent_of_their_mean_size": 11.0}, "PBEsol against r²SCAN+rVV10": {"on_each_member's_sign": {"agree": 20, "disagree": 0, "too_close_to_tell": 1}, "on_each_pair's_order": {"agree": 187, "disagree": 0, "too_close_to_tell": 23}, "mean_difference": -0.0386, "mean_absolute_difference_as_percent_of_the_mean_size": 11.0, "mean_absolute_difference_in_changes_between_members_as_percent_of_their_mean_size": 14.9}, "LDA against r²SCAN+rVV10": {"on_each_member's_sign": {"agree": 20, "disagree": 0, "too_close_to_tell": 1}, "on_each_pair's_order": {"agree": 180, "disagree": 6, "too_close_to_tell": 24}, "mean_difference": -0.0697, "mean_absolute_difference_as_percent_of_the_mean_size": 20.7, "mean_absolute_difference_in_changes_between_members_as_percent_of_their_mean_size": 33.3}, "one-shot HSE06 against r²SCAN+rVV10": {"on_each_member's_sign": {"agree": 20, "disagree": 0, "too_close_to_tell": 1}, "on_each_pair's_order": {"agree": 184, "disagree": 3, "too_close_to_tell": 23}, "mean_difference": -0.0365, "mean_absolute_difference_as_percent_of_the_mean_size": 14.8, "mean_absolute_difference_in_changes_between_members_as_percent_of_their_mean_size": 26.9}}}, {"quantity": "the segregation energy from the second to the top layer, in eV for each atom of the first-named dopant", "methods_and_checks": ["Single points, in VASP unless another code is named, on r²SCAN+rVV10 structures that the learned potential PET-MAD searched, at 0 K with static nuclei. One-shot HSE06 is HSE06's energy and levels on r²SCAN+rVV10's orbitals, without self-consistency. Each member is in the lowest form that was found to keep its phase and its dopants' depth, and their sites in those needn't be alike. r²SCAN+rVV10's segregation energies, against 4 estimated from annealed surfaces (Y in ZrO2 and Al2O3, Ca in MgO and Mg in Al2O3): 143% off on average (our mark is 50%), and 3 are too large in size; 4 of 4 have the right sign. This missed our marks. Their trends across dopants, and the solution energies, are unchecked. A search with twice the effort, from another seed, found a lower form, by over 0.05 eV a cell, in 3 of 35 of the dopants' depths that keep their phase. The largest gain was 1.05 eV a cell, or 70% of their mean solution energy."], "members": [{"member": "1 N for O and 1 F for O", "note": "Its record lists doubts.", "r²SCAN+rVV10": -0.74, "r²SCAN": -0.724, "PBEsol": -0.737, "LDA": -0.767, "one-shot HSE06": -0.786}, {"member": "2 N for O and 1 O vacancy", "note": "Its record lists doubts. With the dopants in the middle, the bonds of a face's layer change by 0.31 Å, though the film passes our mark, so the values that count from it include that rearrangement.", "r²SCAN+rVV10": -0.176, "r²SCAN": -0.212, "PBEsol": -0.156, "LDA": -0.121, "one-shot HSE06": -0.237}, {"member": "1 Ba for Hf and 1 O vacancy", "note": "Its record lists doubts.", "r²SCAN+rVV10": -2.146, "r²SCAN": -2.067, "PBEsol": -1.795, "LDA": -1.859, "one-shot HSE06": -1.912}, {"member": "1 Be for Hf and 1 O vacancy", "note": "Its record lists doubts. With the dopants in the second layer, a lower form only narrowly fails our mark for keeping the phase, so no value here counts from there. With the dopants in the middle, the bonds of a face's layer change by 0.33 Å, though the film passes our mark, so the values that count from it include that rearrangement."}, {"member": "1 Ca for Hf and 1 O vacancy", "note": "Its record lists doubts. With the dopants in the middle, a lower form only narrowly fails our mark for keeping the phase, so no value here counts from there. With the dopants in the second layer, the O vacancy has ended at or partly at the top face, so the values there include its own segregation. With the dopants in the middle, the bonds of a face's layer change by 0.31 Å, though the film passes our mark, so the values that count from it include that rearrangement.", "r²SCAN+rVV10": -0.851, "r²SCAN": -0.786, "PBEsol": -0.674, "LDA": -0.756, "one-shot HSE06": -0.682}, {"member": "1 Mg for Hf and 1 O vacancy", "note": "Its record lists doubts. With the dopants in the middle, the bonds of a face's layer change by 0.32 Å, though the film passes our mark, so the values that count from it include that rearrangement.", "r²SCAN+rVV10": -0.788, "r²SCAN": -0.682, "PBEsol": -0.608, "LDA": -0.715, "one-shot HSE06": -0.542}, {"member": "1 Sr for Hf and 1 O vacancy", "note": "Its record lists doubts. With the dopants in the middle, the bonds of a face's layer change by 0.42 Å, though the film passes our mark, so the values that count from it include that rearrangement.", "r²SCAN+rVV10": -1.381, "r²SCAN": -1.275, "PBEsol": -1.135, "LDA": -1.243, "one-shot HSE06": -1.153}, {"member": "1 Zn for Hf and 1 O vacancy", "note": "Its record lists doubts. With the dopants in the middle, the bonds of a face's layer change by 0.40 Å, though the film passes our mark, so the values that count from it include that rearrangement.", "r²SCAN+rVV10": -1.14, "r²SCAN": -1.068, "PBEsol": -0.964, "LDA": -1.02, "one-shot HSE06": -0.952}, {"member": "1 La for Hf and 1 F for O", "note": "Its record lists doubts.", "r²SCAN+rVV10": -1.852, "r²SCAN": -1.813, "PBEsol": -1.488, "LDA": -1.437, "one-shot HSE06": -1.707}, {"member": "1 La for Hf and 1 interstitial H", "note": "Its record lists doubts. With the dopants in the second layer, the H has ended at the top face, so the values there include its own segregation.", "r²SCAN+rVV10": -2.252, "r²SCAN": -2.223, "PBEsol": -1.967, "LDA": -2.005, "one-shot HSE06": -2.226}, {"member": "1 Y for Hf and 1 interstitial H", "note": "Its record lists doubts. With the dopants in the second layer, the H has ended at the top face, so the values there include its own segregation.", "r²SCAN+rVV10": -1.351, "r²SCAN": -1.33, "PBEsol": -1.136, "LDA": -1.063, "one-shot HSE06": -1.306}, {"member": "2 Dy for Hf and 1 O vacancy", "note": "Its record lists doubts. With the dopants in the middle, the bonds of a face's layer change by 0.36 Å, though the film passes our mark, so the values that count from it include that rearrangement.", "r²SCAN+rVV10": -0.021, "r²SCAN": 0.06, "PBEsol": 0.096, "LDA": -0.027, "one-shot HSE06": 0.15}, {"member": "2 Ga for Hf and 1 O vacancy", "note": "Its record lists doubts. With the dopants in the middle, a lower form only narrowly fails our mark for keeping the phase, so no value here counts from there. With the dopants in the middle, the bonds of a face's layer change by 0.38 Å, though the film passes our mark, so the values that count from it include that rearrangement.", "r²SCAN+rVV10": -0.769, "r²SCAN": -0.723, "PBEsol": -0.713, "LDA": -0.763, "one-shot HSE06": -0.707}, {"member": "2 Gd for Hf and 1 O vacancy", "note": "Its record lists doubts. With the dopants in the middle, the bonds of a face's layer change by 0.36 Å, though the film passes our mark, so the values that count from it include that rearrangement.", "r²SCAN+rVV10": -0.068, "r²SCAN": 0.011, "PBEsol": 0.066, "LDA": -0.044, "one-shot HSE06": 0.1}, {"member": "2 In for Hf and 1 O vacancy", "note": "Its record lists doubts. With the dopants in the middle, the bonds of a face's layer change by 0.35 Å, though the film passes our mark, so the values that count from it include that rearrangement.", "r²SCAN+rVV10": -0.542, "r²SCAN": -0.526, "PBEsol": -0.515, "LDA": -0.568, "one-shot HSE06": -0.527}, {"member": "2 La for Hf and 1 O vacancy", "note": "Its record lists doubts.", "r²SCAN+rVV10": -0.689, "r²SCAN": -0.64, "PBEsol": -0.479, "LDA": -0.52, "one-shot HSE06": -0.494}, {"member": "2 Lu for Hf and 1 O vacancy", "note": "Its record lists doubts. With the dopants in the middle, the bonds of a face's layer change by 0.35 Å, though the film passes our mark, so the values that count from it include that rearrangement.", "r²SCAN+rVV10": -0.136, "r²SCAN": -0.067, "PBEsol": -0.016, "LDA": -0.146, "one-shot HSE06": 0.02}, {"member": "2 Nd for Hf and 1 O vacancy", "note": "Its record lists doubts.", "r²SCAN+rVV10": -0.329, "r²SCAN": -0.28, "PBEsol": -0.158, "LDA": -0.188, "one-shot HSE06": -0.143}, {"member": "2 Sc for Hf and 1 O vacancy", "note": "Its record lists doubts. With the dopants in the middle, the bonds of a face's layer change by 0.34 Å, though the film passes our mark, so the values that count from it include that rearrangement.", "r²SCAN+rVV10": -0.48, "r²SCAN": -0.454, "PBEsol": -0.426, "LDA": -0.474, "one-shot HSE06": -0.399}, {"member": "2 Sm for Hf and 1 O vacancy", "note": "Its record lists doubts. With the dopants in the middle, the bonds of a face's layer change by 0.36 Å, though the film passes our mark, so the values that count from it include that rearrangement.", "r²SCAN+rVV10": -0.132, "r²SCAN": -0.057, "PBEsol": 0.022, "LDA": -0.075, "one-shot HSE06": 0.048}, {"member": "2 Y for Hf and 1 O vacancy", "note": "Its record lists doubts. With the dopants in the middle, the bonds of a face's layer change by 0.36 Å, though the film passes our mark, so the values that count from it include that rearrangement.", "r²SCAN+rVV10": -0.069, "r²SCAN": 0.019, "PBEsol": 0.061, "LDA": -0.062, "one-shot HSE06": 0.129}, {"member": "1 Ce for Hf", "note": "Its record lists doubts.", "r²SCAN+rVV10": -0.817, "r²SCAN": -0.82, "PBEsol": -0.853, "LDA": -0.913, "one-shot HSE06": -0.837}, {"member": "1 Ge for Hf", "note": "The film leaves its phase with the dopants in the middle, so no value here counts from that. The undoped film may have such a lower form too, whether or not its own record has found one, so this doesn't show that the dopants cause it.", "r²SCAN+rVV10": -0.503, "r²SCAN": -0.495, "PBEsol": -0.464, "LDA": -0.454, "one-shot HSE06": -0.499}, {"member": "1 Si for Hf", "note": "The film leaves its phase with the dopants in the middle, so no value here counts from that. The undoped film may have such a lower form too, whether or not its own record has found one, so this doesn't show that the dopants cause it.", "r²SCAN+rVV10": -0.42, "r²SCAN": -0.395, "PBEsol": -0.361, "LDA": -0.35, "one-shot HSE06": -0.372}, {"member": "1 Ti for Hf", "note": "Its record lists doubts. With the dopants in the middle, the bonds of a face's layer change by 0.36 Å, though the film passes our mark, so the values that count from it include that rearrangement.", "r²SCAN+rVV10": -0.638, "r²SCAN": -0.611, "PBEsol": -0.804, "LDA": -0.911, "one-shot HSE06": -0.708}, {"member": "1 Ta for Hf and 1 N for O", "note": "Its record lists doubts.", "r²SCAN+rVV10": -0.547, "r²SCAN": -0.532, "PBEsol": -0.51, "LDA": -0.546, "one-shot HSE06": -0.497}], "agreement": {"margin": 0.03, "all methods": {"on_each_member's_sign": {"agree": 20, "disagree": 3, "too_close_to_tell": 2}, "on_each_pair's_order": {"agree": 270, "disagree": 13, "too_close_to_tell": 17}}, "r²SCAN against r²SCAN+rVV10": {"on_each_member's_sign": {"agree": 22, "disagree": 0, "too_close_to_tell": 3}, "on_each_pair's_order": {"agree": 289, "disagree": 2, "too_close_to_tell": 9}, "mean_difference": 0.0459, "mean_absolute_difference_as_percent_of_the_mean_size": 6.5, "mean_absolute_difference_in_changes_between_members_as_percent_of_their_mean_size": 6.0}, "PBEsol against r²SCAN+rVV10": {"on_each_member's_sign": {"agree": 20, "disagree": 2, "too_close_to_tell": 3}, "on_each_pair's_order": {"agree": 278, "disagree": 11, "too_close_to_tell": 11}, "mean_difference": 0.125, "mean_absolute_difference_as_percent_of_the_mean_size": 18.7, "mean_absolute_difference_in_changes_between_members_as_percent_of_their_mean_size": 20.0}, "LDA against r²SCAN+rVV10": {"on_each_member's_sign": {"agree": 24, "disagree": 0, "too_close_to_tell": 1}, "on_each_pair's_order": {"agree": 277, "disagree": 8, "too_close_to_tell": 15}, "mean_difference": 0.0724, "mean_absolute_difference_as_percent_of_the_mean_size": 14.3, "mean_absolute_difference_in_changes_between_members_as_percent_of_their_mean_size": 22.0}, "one-shot HSE06 against r²SCAN+rVV10": {"on_each_member's_sign": {"agree": 20, "disagree": 3, "too_close_to_tell": 2}, "on_each_pair's_order": {"agree": 275, "disagree": 7, "too_close_to_tell": 18}, "mean_difference": 0.104, "mean_absolute_difference_as_percent_of_the_mean_size": 15.9, "mean_absolute_difference_in_changes_between_members_as_percent_of_their_mean_size": 16.8}}}, {"quantity": "the change in the top's vacuum level over the bottom's, with the dopants in the top layer, in eV", "methods_and_checks": ["Single points, in VASP unless another code is named, on r²SCAN+rVV10 structures that the learned potential PET-MAD searched, at 0 K with static nuclei. One-shot HSE06 is HSE06's energy and levels on r²SCAN+rVV10's orbitals, without self-consistency. Each member is in the lowest form that was found to keep its phase and its dopants' depth, and their sites in those needn't be alike. It hasn't been checked against measurements. A search with twice the effort, from another seed, found a lower form, by over 0.05 eV a cell, in 3 of 35 of the dopants' depths that keep their phase. The largest gain was 1.05 eV a cell, or 70% of their mean solution energy. A doped film often has several nearly tied forms, and which is lowest can change the vacuum's step by 1 eV, or as much as its whole size."], "members": [{"member": "1 N for O and 1 F for O", "note": "Its record lists doubts.", "r²SCAN+rVV10": -0.39, "r²SCAN": -0.38, "PBEsol": -0.36, "LDA": -0.35}, {"member": "2 N for O and 1 O vacancy", "note": "Its record lists doubts. With the dopants in the middle, the bonds of a face's layer change by 0.31 Å, though the film passes our mark, so the values that count from it include that rearrangement.", "r²SCAN+rVV10": 0.13, "r²SCAN": 0.13, "PBEsol": 0.1, "LDA": 0.1}, {"member": "1 Ba for Hf and 1 O vacancy", "note": "Its record lists doubts.", "r²SCAN+rVV10": -1.85, "r²SCAN": -1.86, "PBEsol": -1.77, "LDA": -1.77}, {"member": "1 Be for Hf and 1 O vacancy", "note": "Its record lists doubts. With the dopants in the second layer, a lower form only narrowly fails our mark for keeping the phase, so no value here counts from there. With the dopants in the middle, the bonds of a face's layer change by 0.33 Å, though the film passes our mark, so the values that count from it include that rearrangement.", "r²SCAN+rVV10": -0.02, "r²SCAN": -0.01, "PBEsol": -0.03, "LDA": -0.03}, {"member": "1 Ca for Hf and 1 O vacancy", "note": "Its record lists doubts. With the dopants in the middle, a lower form only narrowly fails our mark for keeping the phase, so no value here counts from there. With the dopants in the second layer, the O vacancy has ended at or partly at the top face, so the values there include its own segregation. With the dopants in the middle, the bonds of a face's layer change by 0.31 Å, though the film passes our mark, so the values that count from it include that rearrangement.", "r²SCAN+rVV10": -0.68, "r²SCAN": -0.68, "PBEsol": -0.67, "LDA": -0.67}, {"member": "1 Mg for Hf and 1 O vacancy", "note": "Its record lists doubts. With the dopants in the middle, the bonds of a face's layer change by 0.32 Å, though the film passes our mark, so the values that count from it include that rearrangement.", "r²SCAN+rVV10": -0.08, "r²SCAN": -0.08, "PBEsol": -0.1, "LDA": -0.09}, {"member": "1 Sr for Hf and 1 O vacancy", "note": "Its record lists doubts. With the dopants in the middle, the bonds of a face's layer change by 0.42 Å, though the film passes our mark, so the values that count from it include that rearrangement.", "r²SCAN+rVV10": -1.18, "r²SCAN": -1.18, "PBEsol": -1.15, "LDA": -1.15}, {"member": "1 Zn for Hf and 1 O vacancy", "note": "Its record lists doubts. With the dopants in the middle, the bonds of a face's layer change by 0.40 Å, though the film passes our mark, so the values that count from it include that rearrangement.", "r²SCAN+rVV10": 0.0, "r²SCAN": 0.0, "PBEsol": -0.01, "LDA": 0.0}, {"member": "1 La for Hf and 1 F for O", "note": "Its record lists doubts.", "r²SCAN+rVV10": -0.88, "r²SCAN": -0.88, "PBEsol": -0.84, "LDA": -0.85}, {"member": "1 La for Hf and 1 interstitial H", "note": "Its record lists doubts. With the dopants in the second layer, the H has ended at the top face, so the values there include its own segregation.", "r²SCAN+rVV10": -1.0, "r²SCAN": -1.0, "PBEsol": -0.96, "LDA": -0.97}, {"member": "1 Y for Hf and 1 interstitial H", "note": "Its record lists doubts. With the dopants in the second layer, the H has ended at the top face, so the values there include its own segregation.", "r²SCAN+rVV10": -1.24, "r²SCAN": -1.24, "PBEsol": -1.21, "LDA": -1.23}, {"member": "2 Dy for Hf and 1 O vacancy", "note": "Its record lists doubts. With the dopants in the middle, the bonds of a face's layer change by 0.36 Å, though the film passes our mark, so the values that count from it include that rearrangement.", "r²SCAN+rVV10": -0.96, "r²SCAN": -0.97, "PBEsol": -0.93, "LDA": -0.92}, {"member": "2 Ga for Hf and 1 O vacancy", "note": "Its record lists doubts. With the dopants in the middle, a lower form only narrowly fails our mark for keeping the phase, so no value here counts from there. With the dopants in the middle, the bonds of a face's layer change by 0.38 Å, though the film passes our mark, so the values that count from it include that rearrangement.", "r²SCAN+rVV10": 0.25, "r²SCAN": 0.25, "PBEsol": 0.23, "LDA": 0.23}, {"member": "2 Gd for Hf and 1 O vacancy", "note": "Its record lists doubts. With the dopants in the middle, the bonds of a face's layer change by 0.36 Å, though the film passes our mark, so the values that count from it include that rearrangement.", "r²SCAN+rVV10": -1.32, "r²SCAN": -1.33, "PBEsol": -1.26, "LDA": -1.25}, {"member": "2 In for Hf and 1 O vacancy", "note": "Its record lists doubts. With the dopants in the middle, the bonds of a face's layer change by 0.35 Å, though the film passes our mark, so the values that count from it include that rearrangement.", "r²SCAN+rVV10": -0.17, "r²SCAN": -0.17, "PBEsol": -0.14, "LDA": -0.14}, {"member": "2 La for Hf and 1 O vacancy", "note": "Its record lists doubts.", "r²SCAN+rVV10": -1.91, "r²SCAN": -1.92, "PBEsol": -1.83, "LDA": -1.83}, {"member": "2 Lu for Hf and 1 O vacancy", "note": "Its record lists doubts. With the dopants in the middle, the bonds of a face's layer change by 0.35 Å, though the film passes our mark, so the values that count from it include that rearrangement.", "r²SCAN+rVV10": -0.68, "r²SCAN": -0.68, "PBEsol": -0.65, "LDA": -0.64}, {"member": "2 Nd for Hf and 1 O vacancy", "note": "Its record lists doubts.", "r²SCAN+rVV10": -1.69, "r²SCAN": -1.7, "PBEsol": -1.63, "LDA": -1.63}, {"member": "2 Sc for Hf and 1 O vacancy", "note": "Its record lists doubts. With the dopants in the middle, the bonds of a face's layer change by 0.34 Å, though the film passes our mark, so the values that count from it include that rearrangement.", "r²SCAN+rVV10": -0.42, "r²SCAN": -0.43, "PBEsol": -0.42, "LDA": -0.41}, {"member": "2 Sm for Hf and 1 O vacancy", "note": "Its record lists doubts. With the dopants in the middle, the bonds of a face's layer change by 0.36 Å, though the film passes our mark, so the values that count from it include that rearrangement.", "r²SCAN+rVV10": -1.35, "r²SCAN": -1.36, "PBEsol": -1.29, "LDA": -1.28}, {"member": "2 Y for Hf and 1 O vacancy", "note": "Its record lists doubts. With the dopants in the middle, the bonds of a face's layer change by 0.36 Å, though the film passes our mark, so the values that count from it include that rearrangement.", "r²SCAN+rVV10": -1.22, "r²SCAN": -1.22, "PBEsol": -1.17, "LDA": -1.16}, {"member": "1 Ce for Hf", "note": "Its record lists doubts.", "r²SCAN+rVV10": -0.36, "r²SCAN": -0.36, "PBEsol": -0.35, "LDA": -0.36}, {"member": "1 Ge for Hf", "note": "The film leaves its phase with the dopants in the middle, so no value here counts from that. The undoped film may have such a lower form too, whether or not its own record has found one, so this doesn't show that the dopants cause it.", "r²SCAN+rVV10": -0.07, "r²SCAN": -0.07, "PBEsol": -0.07, "LDA": -0.07}, {"member": "1 Si for Hf", "note": "The film leaves its phase with the dopants in the middle, so no value here counts from that. The undoped film may have such a lower form too, whether or not its own record has found one, so this doesn't show that the dopants cause it.", "r²SCAN+rVV10": -0.06, "r²SCAN": -0.05, "PBEsol": -0.05, "LDA": -0.05}, {"member": "1 Ti for Hf", "note": "Its record lists doubts. With the dopants in the middle, the bonds of a face's layer change by 0.36 Å, though the film passes our mark, so the values that count from it include that rearrangement.", "r²SCAN+rVV10": 0.84, "r²SCAN": 0.85, "PBEsol": 0.76, "LDA": 0.76}, {"member": "1 Ta for Hf and 1 N for O", "note": "Its record lists doubts.", "r²SCAN+rVV10": -0.25, "r²SCAN": -0.25, "PBEsol": -0.23, "LDA": -0.23}], "agreement": {"margin": 0.05, "all methods": {"on_each_member's_sign": {"agree": 23, "disagree": 0, "too_close_to_tell": 3}, "on_each_pair's_order": {"agree": 307, "disagree": 0, "too_close_to_tell": 18}}, "r²SCAN against r²SCAN+rVV10": {"on_each_member's_sign": {"agree": 23, "disagree": 0, "too_close_to_tell": 3}, "on_each_pair's_order": {"agree": 311, "disagree": 0, "too_close_to_tell": 14}, "mean_difference": -0.00115, "mean_absolute_difference_as_percent_of_the_mean_size": 0.6, "mean_absolute_difference_in_changes_between_members_as_percent_of_their_mean_size": 0.8}, "PBEsol against r²SCAN+rVV10": {"on_each_member's_sign": {"agree": 23, "disagree": 0, "too_close_to_tell": 3}, "on_each_pair's_order": {"agree": 309, "disagree": 0, "too_close_to_tell": 16}, "mean_difference": 0.0204, "mean_absolute_difference_as_percent_of_the_mean_size": 4.6, "mean_absolute_difference_in_changes_between_members_as_percent_of_their_mean_size": 5.0}, "LDA against r²SCAN+rVV10": {"on_each_member's_sign": {"agree": 23, "disagree": 0, "too_close_to_tell": 3}, "on_each_pair's_order": {"agree": 307, "disagree": 0, "too_close_to_tell": 18}, "mean_difference": 0.0219, "mean_absolute_difference_as_percent_of_the_mean_size": 4.6, "mean_absolute_difference_in_changes_between_members_as_percent_of_their_mean_size": 5.1}}}, {"quantity": "the solution energy in the middle, against the dopants' and the host's own compounds, in eV for each atom of the first-named dopant", "methods_and_checks": ["Single points, in VASP unless another code is named, on r²SCAN+rVV10 structures that the learned potential PET-MAD searched, at 0 K with static nuclei. One-shot HSE06 is HSE06's energy and levels on r²SCAN+rVV10's orbitals, without self-consistency. Each member is in the lowest form that was found to keep its phase and its dopants' depth, and their sites in those needn't be alike. r²SCAN+rVV10's segregation energies, against 4 estimated from annealed surfaces (Y in ZrO2 and Al2O3, Ca in MgO and Mg in Al2O3): 143% off on average (our mark is 50%), and 3 are too large in size; 4 of 4 have the right sign. This missed our marks. Their trends across dopants, and the solution energies, are unchecked. A search with twice the effort, from another seed, found a lower form, by over 0.05 eV a cell, in 3 of 35 of the dopants' depths that keep their phase. The largest gain was 1.05 eV a cell, or 70% of their mean solution energy."], "members": [{"member": "1 Ba for Hf and 1 O vacancy", "note": "Its record lists doubts.", "r²SCAN+rVV10": 1.549, "r²SCAN": 1.546, "PBEsol": 1.287, "LDA": 1.248, "one-shot HSE06": 1.567}, {"member": "1 Be for Hf and 1 O vacancy", "note": "Its record lists doubts. With the dopants in the second layer, a lower form only narrowly fails our mark for keeping the phase, so no value here counts from there. With the dopants in the middle, the bonds of a face's layer change by 0.33 Å, though the film passes our mark, so the values that count from it include that rearrangement.", "r²SCAN+rVV10": 2.513, "r²SCAN": 2.337, "PBEsol": 2.249, "LDA": 2.423, "one-shot HSE06": 2.221}, {"member": "1 Ca for Hf and 1 O vacancy", "note": "Its record lists doubts. With the dopants in the middle, a lower form only narrowly fails our mark for keeping the phase, so no value here counts from there. With the dopants in the second layer, the O vacancy has ended at or partly at the top face, so the values there include its own segregation. With the dopants in the middle, the bonds of a face's layer change by 0.31 Å, though the film passes our mark, so the values that count from it include that rearrangement."}, {"member": "1 Mg for Hf and 1 O vacancy", "note": "Its record lists doubts. With the dopants in the middle, the bonds of a face's layer change by 0.32 Å, though the film passes our mark, so the values that count from it include that rearrangement.", "r²SCAN+rVV10": 1.575, "r²SCAN": 1.453, "PBEsol": 1.299, "LDA": 1.429, "one-shot HSE06": 1.386}, {"member": "1 Sr for Hf and 1 O vacancy", "note": "Its record lists doubts. With the dopants in the middle, the bonds of a face's layer change by 0.42 Å, though the film passes our mark, so the values that count from it include that rearrangement.", "r²SCAN+rVV10": 1.312, "r²SCAN": 1.255, "PBEsol": 1.067, "LDA": 1.002, "one-shot HSE06": 1.171}, {"member": "1 Zn for Hf and 1 O vacancy", "note": "Its record lists doubts. With the dopants in the middle, the bonds of a face's layer change by 0.40 Å, though the film passes our mark, so the values that count from it include that rearrangement.", "r²SCAN+rVV10": 1.605, "r²SCAN": 1.502, "PBEsol": 1.409, "LDA": 1.493, "one-shot HSE06": 1.423}, {"member": "2 Dy for Hf and 1 O vacancy", "note": "Its record lists doubts. With the dopants in the middle, the bonds of a face's layer change by 0.36 Å, though the film passes our mark, so the values that count from it include that rearrangement.", "r²SCAN+rVV10": 0.595, "r²SCAN": 0.599, "PBEsol": 0.499, "LDA": 0.427, "one-shot HSE06": 0.563}, {"member": "2 Ga for Hf and 1 O vacancy", "note": "Its record lists doubts. With the dopants in the middle, a lower form only narrowly fails our mark for keeping the phase, so no value here counts from there. With the dopants in the middle, the bonds of a face's layer change by 0.38 Å, though the film passes our mark, so the values that count from it include that rearrangement."}, {"member": "2 Gd for Hf and 1 O vacancy", "note": "Its record lists doubts. With the dopants in the middle, the bonds of a face's layer change by 0.36 Å, though the film passes our mark, so the values that count from it include that rearrangement.", "r²SCAN+rVV10": 0.64, "r²SCAN": 0.651, "PBEsol": 0.541, "LDA": 0.454, "one-shot HSE06": 0.608}, {"member": "2 In for Hf and 1 O vacancy", "note": "Its record lists doubts. With the dopants in the middle, the bonds of a face's layer change by 0.35 Å, though the film passes our mark, so the values that count from it include that rearrangement.", "r²SCAN+rVV10": 0.797, "r²SCAN": 0.781, "PBEsol": 0.745, "LDA": 0.739, "one-shot HSE06": 0.763}, {"member": "2 La for Hf and 1 O vacancy", "note": "Its record lists doubts.", "r²SCAN+rVV10": 0.875, "r²SCAN": 0.879, "PBEsol": 0.71, "LDA": 0.647, "one-shot HSE06": 0.852}, {"member": "2 Lu for Hf and 1 O vacancy", "note": "Its record lists doubts. With the dopants in the middle, the bonds of a face's layer change by 0.35 Å, though the film passes our mark, so the values that count from it include that rearrangement.", "r²SCAN+rVV10": 0.539, "r²SCAN": 0.53, "PBEsol": 0.448, "LDA": 0.403, "one-shot HSE06": 0.506}, {"member": "2 Nd for Hf and 1 O vacancy", "note": "Its record lists doubts.", "r²SCAN+rVV10": 0.74, "r²SCAN": 0.729, "PBEsol": 0.601, "LDA": 0.555, "one-shot HSE06": 0.671}, {"member": "2 Sc for Hf and 1 O vacancy", "note": "Its record lists doubts. With the dopants in the middle, the bonds of a face's layer change by 0.34 Å, though the film passes our mark, so the values that count from it include that rearrangement.", "r²SCAN+rVV10": 0.61, "r²SCAN": 0.585, "PBEsol": 0.511, "LDA": 0.505, "one-shot HSE06": 0.574}, {"member": "2 Sm for Hf and 1 O vacancy", "note": "Its record lists doubts. With the dopants in the middle, the bonds of a face's layer change by 0.36 Å, though the film passes our mark, so the values that count from it include that rearrangement.", "r²SCAN+rVV10": 0.727, "r²SCAN": 0.748, "PBEsol": 0.618, "LDA": 0.513, "one-shot HSE06": 0.687}, {"member": "2 Y for Hf and 1 O vacancy", "note": "Its record lists doubts. With the dopants in the middle, the bonds of a face's layer change by 0.36 Å, though the film passes our mark, so the values that count from it include that rearrangement.", "r²SCAN+rVV10": 0.623, "r²SCAN": 0.624, "PBEsol": 0.515, "LDA": 0.444, "one-shot HSE06": 0.586}, {"member": "1 Ce for Hf", "note": "Its record lists doubts.", "r²SCAN+rVV10": 0.623, "r²SCAN": 0.624, "PBEsol": 0.563, "LDA": 0.525, "one-shot HSE06": 0.501}, {"member": "1 Ge for Hf", "note": "The film leaves its phase with the dopants in the middle, so no value here counts from that. The undoped film may have such a lower form too, whether or not its own record has found one, so this doesn't show that the dopants cause it."}, {"member": "1 Si for Hf", "note": "The film leaves its phase with the dopants in the middle, so no value here counts from that. The undoped film may have such a lower form too, whether or not its own record has found one, so this doesn't show that the dopants cause it."}, {"member": "1 Ti for Hf", "note": "Its record lists doubts. With the dopants in the middle, the bonds of a face's layer change by 0.36 Å, though the film passes our mark, so the values that count from it include that rearrangement.", "r²SCAN+rVV10": 0.021, "r²SCAN": -0.025, "PBEsol": 0.006, "LDA": 0.062, "one-shot HSE06": -0.018}, {"member": "1 Ta for Hf and 1 N for O", "note": "Its record lists doubts.", "r²SCAN+rVV10": 0.527, "r²SCAN": 0.49, "PBEsol": 0.542, "LDA": 0.62, "one-shot HSE06": 0.522}], "agreement": {"margin": 0.03, "all methods": {"on_each_member's_sign": {"agree": 16, "disagree": 0, "too_close_to_tell": 1}, "on_each_pair's_order": {"agree": 107, "disagree": 17, "too_close_to_tell": 12}}, "r²SCAN against r²SCAN+rVV10": {"on_each_member's_sign": {"agree": 16, "disagree": 0, "too_close_to_tell": 1}, "on_each_pair's_order": {"agree": 122, "disagree": 1, "too_close_to_tell": 13}, "mean_difference": -0.0331, "mean_absolute_difference_as_percent_of_the_mean_size": 4.1, "mean_absolute_difference_in_changes_between_members_as_percent_of_their_mean_size": 9.0}, "PBEsol against r²SCAN+rVV10": {"on_each_member's_sign": {"agree": 16, "disagree": 0, "too_close_to_tell": 1}, "on_each_pair's_order": {"agree": 117, "disagree": 3, "too_close_to_tell": 16}, "mean_difference": -0.133, "mean_absolute_difference_as_percent_of_the_mean_size": 14.4, "mean_absolute_difference_in_changes_between_members_as_percent_of_their_mean_size": 16.4}, "LDA against r²SCAN+rVV10": {"on_each_member's_sign": {"agree": 16, "disagree": 0, "too_close_to_tell": 1}, "on_each_pair's_order": {"agree": 109, "disagree": 8, "too_close_to_tell": 19}, "mean_difference": -0.14, "mean_absolute_difference_as_percent_of_the_mean_size": 16.7, "mean_absolute_difference_in_changes_between_members_as_percent_of_their_mean_size": 18.9}, "one-shot HSE06 against r²SCAN+rVV10": {"on_each_member's_sign": {"agree": 16, "disagree": 0, "too_close_to_tell": 1}, "on_each_pair's_order": {"agree": 120, "disagree": 1, "too_close_to_tell": 15}, "mean_difference": -0.0758, "mean_absolute_difference_as_percent_of_the_mean_size": 8.3, "mean_absolute_difference_in_changes_between_members_as_percent_of_their_mean_size": 13.5}}}, {"quantity": "the solution energy in the top layer, against the dopants' and the host's own compounds, in eV for each atom of the first-named dopant", "methods_and_checks": ["Single points, in VASP unless another code is named, on r²SCAN+rVV10 structures that the learned potential PET-MAD searched, at 0 K with static nuclei. One-shot HSE06 is HSE06's energy and levels on r²SCAN+rVV10's orbitals, without self-consistency. Each member is in the lowest form that was found to keep its phase and its dopants' depth, and their sites in those needn't be alike. r²SCAN+rVV10's segregation energies, against 4 estimated from annealed surfaces (Y in ZrO2 and Al2O3, Ca in MgO and Mg in Al2O3): 143% off on average (our mark is 50%), and 3 are too large in size; 4 of 4 have the right sign. This missed our marks. Their trends across dopants, and the solution energies, are unchecked. A search with twice the effort, from another seed, found a lower form, by over 0.05 eV a cell, in 3 of 35 of the dopants' depths that keep their phase. The largest gain was 1.05 eV a cell, or 70% of their mean solution energy."], "members": [{"member": "1 Ba for Hf and 1 O vacancy", "note": "Its record lists doubts.", "r²SCAN+rVV10": -1.288, "r²SCAN": -1.196, "PBEsol": -1.286, "LDA": -1.533, "one-shot HSE06": -1.191}, {"member": "1 Be for Hf and 1 O vacancy", "note": "Its record lists doubts. With the dopants in the second layer, a lower form only narrowly fails our mark for keeping the phase, so no value here counts from there. With the dopants in the middle, the bonds of a face's layer change by 0.33 Å, though the film passes our mark, so the values that count from it include that rearrangement.", "r²SCAN+rVV10": 0.233, "r²SCAN": 0.226, "PBEsol": 0.143, "LDA": 0.17, "one-shot HSE06": 0.224}, {"member": "1 Ca for Hf and 1 O vacancy", "note": "Its record lists doubts. With the dopants in the middle, a lower form only narrowly fails our mark for keeping the phase, so no value here counts from there. With the dopants in the second layer, the O vacancy has ended at or partly at the top face, so the values there include its own segregation. With the dopants in the middle, the bonds of a face's layer change by 0.31 Å, though the film passes our mark, so the values that count from it include that rearrangement.", "r²SCAN+rVV10": -0.182, "r²SCAN": -0.118, "PBEsol": -0.276, "LDA": -0.469, "one-shot HSE06": -0.162}, {"member": "1 Mg for Hf and 1 O vacancy", "note": "Its record lists doubts. With the dopants in the middle, the bonds of a face's layer change by 0.32 Å, though the film passes our mark, so the values that count from it include that rearrangement.", "r²SCAN+rVV10": 0.204, "r²SCAN": 0.206, "PBEsol": 0.082, "LDA": -0.007, "one-shot HSE06": 0.126}, {"member": "1 Sr for Hf and 1 O vacancy", "note": "Its record lists doubts. With the dopants in the middle, the bonds of a face's layer change by 0.42 Å, though the film passes our mark, so the values that count from it include that rearrangement.", "r²SCAN+rVV10": -0.75, "r²SCAN": -0.659, "PBEsol": -0.792, "LDA": -1.052, "one-shot HSE06": -0.677}, {"member": "1 Zn for Hf and 1 O vacancy", "note": "Its record lists doubts. With the dopants in the middle, the bonds of a face's layer change by 0.40 Å, though the film passes our mark, so the values that count from it include that rearrangement.", "r²SCAN+rVV10": -0.071, "r²SCAN": -0.038, "PBEsol": -0.148, "LDA": -0.264, "one-shot HSE06": -0.083}, {"member": "2 Dy for Hf and 1 O vacancy", "note": "Its record lists doubts. With the dopants in the middle, the bonds of a face's layer change by 0.36 Å, though the film passes our mark, so the values that count from it include that rearrangement.", "r²SCAN+rVV10": 0.13, "r²SCAN": 0.208, "PBEsol": 0.092, "LDA": -0.077, "one-shot HSE06": 0.213}, {"member": "2 Ga for Hf and 1 O vacancy", "note": "Its record lists doubts. With the dopants in the middle, a lower form only narrowly fails our mark for keeping the phase, so no value here counts from there. With the dopants in the middle, the bonds of a face's layer change by 0.38 Å, though the film passes our mark, so the values that count from it include that rearrangement.", "r²SCAN+rVV10": -0.227, "r²SCAN": -0.221, "PBEsol": -0.287, "LDA": -0.314, "one-shot HSE06": -0.246}, {"member": "2 Gd for Hf and 1 O vacancy", "note": "Its record lists doubts. With the dopants in the middle, the bonds of a face's layer change by 0.36 Å, though the film passes our mark, so the values that count from it include that rearrangement.", "r²SCAN+rVV10": 0.033, "r²SCAN": 0.115, "PBEsol": 0.016, "LDA": -0.155, "one-shot HSE06": 0.122}, {"member": "2 In for Hf and 1 O vacancy", "note": "Its record lists doubts. With the dopants in the middle, the bonds of a face's layer change by 0.35 Å, though the film passes our mark, so the values that count from it include that rearrangement.", "r²SCAN+rVV10": 0.163, "r²SCAN": 0.197, "PBEsol": 0.11, "LDA": 0.009, "one-shot HSE06": 0.145}, {"member": "2 La for Hf and 1 O vacancy", "note": "Its record lists doubts.", "r²SCAN+rVV10": -0.474, "r²SCAN": -0.439, "PBEsol": -0.473, "LDA": -0.581, "one-shot HSE06": -0.436}, {"member": "2 Lu for Hf and 1 O vacancy", "note": "Its record lists doubts. With the dopants in the middle, the bonds of a face's layer change by 0.35 Å, though the film passes our mark, so the values that count from it include that rearrangement.", "r²SCAN+rVV10": 0.201, "r²SCAN": 0.248, "PBEsol": 0.148, "LDA": 0.02, "one-shot HSE06": 0.232}, {"member": "2 Nd for Hf and 1 O vacancy", "note": "Its record lists doubts.", "r²SCAN+rVV10": -0.212, "r²SCAN": -0.185, "PBEsol": -0.227, "LDA": -0.308, "one-shot HSE06": -0.191}, {"member": "2 Sc for Hf and 1 O vacancy", "note": "Its record lists doubts. With the dopants in the middle, the bonds of a face's layer change by 0.34 Å, though the film passes our mark, so the values that count from it include that rearrangement.", "r²SCAN+rVV10": -0.044, "r²SCAN": -0.011, "PBEsol": -0.112, "LDA": -0.202, "one-shot HSE06": -0.006}, {"member": "2 Sm for Hf and 1 O vacancy", "note": "Its record lists doubts. With the dopants in the middle, the bonds of a face's layer change by 0.36 Å, though the film passes our mark, so the values that count from it include that rearrangement.", "r²SCAN+rVV10": -0.054, "r²SCAN": 0.033, "PBEsol": -0.049, "LDA": -0.225, "one-shot HSE06": 0.052}, {"member": "2 Y for Hf and 1 O vacancy", "note": "Its record lists doubts. With the dopants in the middle, the bonds of a face's layer change by 0.36 Å, though the film passes our mark, so the values that count from it include that rearrangement.", "r²SCAN+rVV10": 0.108, "r²SCAN": 0.19, "PBEsol": 0.082, "LDA": -0.083, "one-shot HSE06": 0.209}, {"member": "1 Ce for Hf", "note": "Its record lists doubts.", "r²SCAN+rVV10": -0.267, "r²SCAN": -0.261, "PBEsol": -0.36, "LDA": -0.456, "one-shot HSE06": -0.39}, {"member": "1 Ge for Hf", "note": "The film leaves its phase with the dopants in the middle, so no value here counts from that. The undoped film may have such a lower form too, whether or not its own record has found one, so this doesn't show that the dopants cause it.", "r²SCAN+rVV10": -0.571, "r²SCAN": -0.608, "PBEsol": -0.532, "LDA": -0.388, "one-shot HSE06": -0.595}, {"member": "1 Si for Hf", "note": "The film leaves its phase with the dopants in the middle, so no value here counts from that. The undoped film may have such a lower form too, whether or not its own record has found one, so this doesn't show that the dopants cause it.", "r²SCAN+rVV10": -0.189, "r²SCAN": -0.064, "PBEsol": -0.036, "LDA": -0.078, "one-shot HSE06": 0.165}, {"member": "1 Ti for Hf", "note": "Its record lists doubts. With the dopants in the middle, the bonds of a face's layer change by 0.36 Å, though the film passes our mark, so the values that count from it include that rearrangement.", "r²SCAN+rVV10": -0.641, "r²SCAN": -0.647, "PBEsol": -0.805, "LDA": -0.813, "one-shot HSE06": -0.717}, {"member": "1 Ta for Hf and 1 N for O", "note": "Its record lists doubts.", "r²SCAN+rVV10": -0.173, "r²SCAN": -0.204, "PBEsol": -0.107, "LDA": -0.054, "one-shot HSE06": -0.162}], "agreement": {"margin": 0.03, "all methods": {"on_each_member's_sign": {"agree": 12, "disagree": 5, "too_close_to_tell": 4}, "on_each_pair's_order": {"agree": 162, "disagree": 20, "too_close_to_tell": 28}}, "r²SCAN against r²SCAN+rVV10": {"on_each_member's_sign": {"agree": 19, "disagree": 1, "too_close_to_tell": 1}, "on_each_pair's_order": {"agree": 186, "disagree": 0, "too_close_to_tell": 24}, "mean_difference": 0.0401, "mean_absolute_difference_as_percent_of_the_mean_size": 16.2, "mean_absolute_difference_in_changes_between_members_as_percent_of_their_mean_size": 12.6}, "PBEsol against r²SCAN+rVV10": {"on_each_member's_sign": {"agree": 20, "disagree": 0, "too_close_to_tell": 1}, "on_each_pair's_order": {"agree": 185, "disagree": 3, "too_close_to_tell": 22}, "mean_difference": -0.0355, "mean_absolute_difference_as_percent_of_the_mean_size": 20.6, "mean_absolute_difference_in_changes_between_members_as_percent_of_their_mean_size": 18.5}, "LDA against r²SCAN+rVV10": {"on_each_member's_sign": {"agree": 15, "disagree": 3, "too_close_to_tell": 3}, "on_each_pair's_order": {"agree": 179, "disagree": 12, "too_close_to_tell": 19}, "mean_difference": -0.133, "mean_absolute_difference_as_percent_of_the_mean_size": 58.2, "mean_absolute_difference_in_changes_between_members_as_percent_of_their_mean_size": 32.7}, "one-shot HSE06 against r²SCAN+rVV10": {"on_each_member's_sign": {"agree": 18, "disagree": 2, "too_close_to_tell": 1}, "on_each_pair's_order": {"agree": 178, "disagree": 10, "too_close_to_tell": 22}, "mean_difference": 0.0335, "mean_absolute_difference_as_percent_of_the_mean_size": 22.9, "mean_absolute_difference_in_changes_between_members_as_percent_of_their_mean_size": 24.1}}}, {"quantity": "the solution energy in the middle, against the dopants' and the host's own compounds and free H2O at 0 K, in eV for each atom of the first-named dopant", "methods_and_checks": ["Single points, in VASP unless another code is named, on r²SCAN+rVV10 structures that the learned potential PET-MAD searched, at 0 K with static nuclei. One-shot HSE06 is HSE06's energy and levels on r²SCAN+rVV10's orbitals, without self-consistency. Each member is in the lowest form that was found to keep its phase and its dopants' depth, and their sites in those needn't be alike. r²SCAN+rVV10's segregation energies, against 4 estimated from annealed surfaces (Y in ZrO2 and Al2O3, Ca in MgO and Mg in Al2O3): 143% off on average (our mark is 50%), and 3 are too large in size; 4 of 4 have the right sign. This missed our marks. Their trends across dopants, and the solution energies, are unchecked. A search with twice the effort, from another seed, found a lower form, by over 0.05 eV a cell, in 3 of 35 of the dopants' depths that keep their phase. The largest gain was 1.05 eV a cell, or 70% of their mean solution energy."], "members": [{"member": "1 La for Hf and 1 interstitial H", "note": "Its record lists doubts. With the dopants in the second layer, the H has ended at the top face, so the values there include its own segregation.", "r²SCAN+rVV10": 0.511, "r²SCAN": 0.54, "PBEsol": 0.418, "LDA": 0.185, "one-shot HSE06": 0.54}, {"member": "1 Y for Hf and 1 interstitial H", "note": "Its record lists doubts. With the dopants in the second layer, the H has ended at the top face, so the values there include its own segregation.", "r²SCAN+rVV10": 0.153, "r²SCAN": 0.214, "PBEsol": 0.161, "LDA": -0.08, "one-shot HSE06": 0.282}], "agreement": {"margin": 0.03, "all methods": {"on_each_member's_sign": {"agree": 1, "disagree": 1}, "on_each_pair's_order": {"agree": 1, "disagree": 0}}, "r²SCAN against r²SCAN+rVV10": {"on_each_member's_sign": {"agree": 2, "disagree": 0}, "on_each_pair's_order": {"agree": 1, "disagree": 0}, "mean_difference": 0.045, "mean_absolute_difference_as_percent_of_the_mean_size": 13.6, "mean_absolute_difference_in_changes_between_members_as_percent_of_their_mean_size": 8.9}, "PBEsol against r²SCAN+rVV10": {"on_each_member's_sign": {"agree": 2, "disagree": 0}, "on_each_pair's_order": {"agree": 1, "disagree": 0}, "mean_difference": -0.0425, "mean_absolute_difference_as_percent_of_the_mean_size": 15.2, "mean_absolute_difference_in_changes_between_members_as_percent_of_their_mean_size": 28.2}, "LDA against r²SCAN+rVV10": {"on_each_member's_sign": {"agree": 1, "disagree": 1}, "on_each_pair's_order": {"agree": 1, "disagree": 0}, "mean_difference": -0.279, "mean_absolute_difference_as_percent_of_the_mean_size": 84.2, "mean_absolute_difference_in_changes_between_members_as_percent_of_their_mean_size": 26.0}, "one-shot HSE06 against r²SCAN+rVV10": {"on_each_member's_sign": {"agree": 2, "disagree": 0}, "on_each_pair's_order": {"agree": 1, "disagree": 0}, "mean_difference": 0.079, "mean_absolute_difference_as_percent_of_the_mean_size": 23.8, "mean_absolute_difference_in_changes_between_members_as_percent_of_their_mean_size": 27.9}}}, {"quantity": "the solution energy in the top layer, against the dopants' and the host's own compounds and free H2O at 0 K, in eV for each atom of the first-named dopant", "methods_and_checks": ["Single points, in VASP unless another code is named, on r²SCAN+rVV10 structures that the learned potential PET-MAD searched, at 0 K with static nuclei. One-shot HSE06 is HSE06's energy and levels on r²SCAN+rVV10's orbitals, without self-consistency. Each member is in the lowest form that was found to keep its phase and its dopants' depth, and their sites in those needn't be alike. r²SCAN+rVV10's segregation energies, against 4 estimated from annealed surfaces (Y in ZrO2 and Al2O3, Ca in MgO and Mg in Al2O3): 143% off on average (our mark is 50%), and 3 are too large in size; 4 of 4 have the right sign. This missed our marks. Their trends across dopants, and the solution energies, are unchecked. A search with twice the effort, from another seed, found a lower form, by over 0.05 eV a cell, in 3 of 35 of the dopants' depths that keep their phase. The largest gain was 1.05 eV a cell, or 70% of their mean solution energy."], "members": [{"member": "1 La for Hf and 1 interstitial H", "note": "Its record lists doubts. With the dopants in the second layer, the H has ended at the top face, so the values there include its own segregation.", "r²SCAN+rVV10": -2.046, "r²SCAN": -1.915, "PBEsol": -1.867, "LDA": -2.223, "one-shot HSE06": -1.864}, {"member": "1 Y for Hf and 1 interstitial H", "note": "Its record lists doubts. With the dopants in the second layer, the H has ended at the top face, so the values there include its own segregation.", "r²SCAN+rVV10": -1.503, "r²SCAN": -1.366, "PBEsol": -1.332, "LDA": -1.627, "one-shot HSE06": -1.313}], "agreement": {"margin": 0.03, "all methods": {"on_each_member's_sign": {"agree": 2, "disagree": 0}, "on_each_pair's_order": {"agree": 1, "disagree": 0}}, "r²SCAN against r²SCAN+rVV10": {"on_each_member's_sign": {"agree": 2, "disagree": 0}, "on_each_pair's_order": {"agree": 1, "disagree": 0}, "mean_difference": 0.134, "mean_absolute_difference_as_percent_of_the_mean_size": 7.6, "mean_absolute_difference_in_changes_between_members_as_percent_of_their_mean_size": 1.1}, "PBEsol against r²SCAN+rVV10": {"on_each_member's_sign": {"agree": 2, "disagree": 0}, "on_each_pair's_order": {"agree": 1, "disagree": 0}, "mean_difference": 0.175, "mean_absolute_difference_as_percent_of_the_mean_size": 9.9, "mean_absolute_difference_in_changes_between_members_as_percent_of_their_mean_size": 1.5}, "LDA against r²SCAN+rVV10": {"on_each_member's_sign": {"agree": 2, "disagree": 0}, "on_each_pair's_order": {"agree": 1, "disagree": 0}, "mean_difference": -0.151, "mean_absolute_difference_as_percent_of_the_mean_size": 8.5, "mean_absolute_difference_in_changes_between_members_as_percent_of_their_mean_size": 9.8}, "one-shot HSE06 against r²SCAN+rVV10": {"on_each_member's_sign": {"agree": 2, "disagree": 0}, "on_each_pair's_order": {"agree": 1, "disagree": 0}, "mean_difference": 0.186, "mean_absolute_difference_as_percent_of_the_mean_size": 10.5, "mean_absolute_difference_in_changes_between_members_as_percent_of_their_mean_size": 1.5}}}]}